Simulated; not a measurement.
{"formula": "Cs3Te2S", "space_group": "P-62m", "property": "relaxed structure and formation energy", "method": {"name": "r²SCAN+rVV10", "program": "dft"}, "notes": ["A learned potential took the relaxation's first steps, and DFT finished it. No distortion of lower symmetry was looked for, except any that an order of spins or orbitals brings, so the crystal may be unstable against one.", "The values with spin–orbit coupling rest on a further run, with no atom moved. All the others leave it out.", "The hull is built from a list of measured and predicted phases of these elements, in the same method. Most of those were relaxed by a learned potential and then loosely by DFT, which in a few left the potential's cell as it was.", "A label such as Cs1 counts that element's sites, in the structure's order.", "The formation energy is relative to bcc Cs, trigonal Te and orthorhombic S₈.", "Our list of phases has no other structure of this formula, so none was compared.", "Without spin–orbit coupling, a narrow gap in r²SCAN+rVV10 of a compound of Sb, Te, Hg or Tl can be too wide as well as too narrow.", "With spin–orbit coupling a gap in r²SCAN+rVV10 is usually too narrow, so it needn't be nearer the real one than the gap without."], "structure": {"cell": {"a": 9.977, "c": 6.621}, "sites": [["Cs", "3f", 0.2862, 0, 0], ["Cs", "3g", 0.6699, 0, 0.5], ["Te", "4h", "1/3", "2/3", 0.2105], ["S", "2e", 0, 0, 0.3395]], "relaxed_in": "r²SCAN+rVV10", "before_relaxation": {"source": "a calculated one, made by putting other elements into a structure from the Materials Project or the Crystallography Open Database and relaxing it with the learned potential PET-OMat", "space_group": "P-62m", "cell": {"a": 10.132, "c": 6.825}, "sites": [["Cs", "3f", 0.2903, 0, 0], ["Cs", "3g", 0.6713, 0, 0.5], ["Te", "4h", "1/3", "2/3", 0.2065], ["S", "2e", 0, 0, 0.3434]]}}, "values": {"formation_energy_eV_per_atom": -1.082, "energy_above_hull_meV_per_atom": 41, "cohesive_energy_eV_per_atom": 2.82, "band_gap_eV": 0.86, "gap_is_direct": false, "least_direct_gap_eV": 1.18, "density_g_per_cm3": 3.99, "volume_Å3_per_atom": 47.56, "magnetic_order": "none", "formation_energy_with_spin_orbit_eV_per_atom": -1.08, "band_gap_with_spin_orbit_eV": 0.65, "least_direct_gap_with_spin_orbit_eV": 1.03, "dimensions_of_bonding": 3, "is_polar": false, "nearest_neighbours_Å": {"S–S": 2.12, "Te–Te": 2.79, "Cs–S": 3.46}, "neighbours": {"Cs1": "2 S at 3.63 Å and 4 Te at 3.85 Å", "Cs2": "2 S at 3.46 Å (36° apart) and 4 Te at 3.85 Å", "Te": "1 Te at 2.79 Å and 6 Cs at 3.85 Å", "S": "1 S at 2.12 Å and 6 Cs (3 at 3.46 and 3 at 3.63 Å)"}, "lowest_mixture_of_other_formulas": [{"formula": "Cs2Te2", "space_group": "Pbam", "share_of_atoms": 0.444, "formation_energy_eV_per_atom": -1.103, "structure_is_from": "the Materials Project"}, {"formula": "Cs3TeS", "space_group": "P-6", "share_of_atoms": 0.278, "formation_energy_eV_per_atom": -1.237, "structure_is_by_analogy": true}, {"formula": "Cs2TeS2", "space_group": "Cmc2_1", "share_of_atoms": 0.278, "formation_energy_eV_per_atom": -1.043, "structure_is_from": "OQMD"}], "energy_above_that_mixture_meV_per_atom": 41}, "notes_on_the_results": {"notes": ["No moments survive from a start with parallel spins.", "The band gap is indirect, from Γ to A. The least direct gap lies at A."], "on_the_method": {"known_error": "On compounds with a large volume per atom in our tests, it missed measured formation enthalpies by 0.06 eV per atom and volumes by 1.7% on average. Its competing phases and elements may have used any of our builds. Put on one zero, their energies agreed within 0.13 meV per atom in nine of ten, but about one magnetic run in fifty ended in another state."}}, "run_times": {"relaxation_and_ground_state": ["The learned potential PET-MAD, first guess at the structure, which DFT may not use (12 atoms): 17 s on 4 vCPUs (AMD EPYC).", "r²SCAN+rVV10 single point, 2 runs (12 atoms, 36 k-points): 15 s and 17 s (spin-polarised) on 4 vCPUs.", "r²SCAN+rVV10 relaxation, 2 runs (12 atoms): 45 s (96 k-points, 5 steps) and 53 s (45 k-points, 7 steps) on 4 vCPUs (Intel Xeon).", "r²SCAN+rVV10 single point with band energies, 2 runs (12 atoms, 80 k-points): 27 s (bands at 6 k-points) and 52 s (bands at 35 k-points) on 4 vCPUs (Intel Xeon 6975P-C).", "r²SCAN+rVV10+SOC single point with band energies (12 atoms, 36 k-points, bands at 8 k-points): 72 s on 4 vCPUs (Intel Xeon 6975P-C).", "r²SCAN+rVV10+SOC single point with band energies (12 atoms, 36 k-points, with a search for the band edges over many further k-points): 27 s on 16 vCPUs (Intel Xeon).", "Together these used 27 vCPU-minutes."]}}